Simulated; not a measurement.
{"material": "amorphous Sn₀.₆Hf₀.₄O₁.₄₅N₀.₃₆ on GaN", "family": "amorphous insulators on GaN and silicon carbide", "design": {"channel": "GaN", "host": "Sn", "guest": "Hf", "share": 0.4, "nitrogen": 0.2}, "what": "one periodic stack of amorphous Sn₀.₆Hf₀.₄O₁.₄₅N₀.₃₆ and GaN(0001), with two interfaces", "formula": "Ga120Hf16Sn24H18N136O65", "method": "Quenched from the melt with the learned potential PET-MAD, and partly relaxed in r²SCAN with the channel's inner planes held. The barriers use this stack's line-up, HSE06 edges for the channel, and dielectric-dependent PBE0 edges for the vibrating glass. The channel is two mirrored halves, whose backs are capped with hydrogen and face each other across a gap.", "check_against_measurements": {"summary": "Barriers for holes were compared with 18 photoemission values from three groups, mostly of simple oxides on GaN. A change of insulator within one group's values was 0.63 eV off, against 1.03 eV for predicting no change, but among the metal oxides alone it was hardly better than predicting no change. Barriers for electrons failed the same check (1.6 eV off, no better than no change), and oxynitrides, the interface's own dipole and the other properties are unchecked.", "properties": {"barrier for holes": {"bar": "missed, with an error in a change of 0.63 eV, where 0.5 was allowed and predicting no change gives 1.03", "least_change_taken_as_resolved": "0.65 eV"}}, "failed": {"barrier for electrons": "an error in a change of 1.63 eV, against a bar of 0.50 and 1.60 for predicting no change"}}, "caveats": ["By our own rule, a cell is partly crystallised if its cations' strongest Bragg peak is over half a perfect crystal's. Glassy ones have 0.15 to 0.4 of it, and some lie between.", "The hybrid's gaps of these glasses can miss those of real films by about 2 eV either way. Silica's is 9.9 eV against a measured 8.9 (Afanas'ev and Stesmans, 2000), and MgO's barriers on GaN are 2.3 eV for holes and 0.1 for electrons, against a measured 1.2 and 2.8 (Supardan and colleagues, 2019)."], "caution": "Some of these results are doubtful; see the notes after them.", "quench_ps": 13.8, "partly_crystallised": false, "strongest_bragg_peak_of_the_cations": 0.263, "barriers_ev": {"electrons": -0.078, "holes": -0.378}, "r2scan_gap_at_one_k_point_ev": 1.81, "largest_force_left_ev_angstrom": 0.048, "structure_from_learned_potential": {"lattice_angstrom": [[9.567, 5.524, 0.0], [-9.567, 5.524, 0.0], [0.0, 0.0, 46.778]], "sites_fractional": [["Ga", 0.0014, 0.501, 0.5986], ["Ga", 0.1676, 0.8426, 0.5992], ["Ga", 0.0008, 0.0053, 0.6019], ["Ga", 0.1662, 0.3373, 0.6016], ["Ga", 0.3335, 0.6715, 0.5995], ["Ga", 0.3346, 0.1732, 0.5991], ["Ga", 0.5021, 0.5073, 0.5983], ["Ga", 0.6688, 0.8359, 0.5993], ["Ga", 0.5019, 0.0043, 0.6004], ["Ga", 0.6655, 0.3389, 0.5987], ["Ga", 0.8378, 0.6679, 0.602], ["Ga", 0.8348, 0.1693, 0.5999], ["N", 0.1683, 0.6739, 0.5866], ["N", 0.338, 0.0071, 0.586], ["N", 0.1659, 0.1706, 0.5863], ["N", 0.332, 0.5048, 0.586], ["N", 0.5021, 0.8379, 0.5863], ["N", 0.4987, 0.3393, 0.5853], ["N", 0.6719, 0.6703, 0.5861], ["N", 0.8338, 0.003, 0.5865], ["N", 0.6676, 0.1693, 0.5864], ["N", 0.8352, 0.5031, 0.5858], ["N", 0.0001, 0.8377, 0.5863], ["N", 0.0007, 0.3337, 0.5858], ["Ga", 0.1671, 0.6679, 0.5445], ["Ga", 0.3343, 0.0011, 0.5443], ["Ga", 0.1659, 0.167, 0.5449], ["Ga", 0.3324, 0.5, 0.5444], ["Ga", 0.5005, 0.8341, 0.5445], ["Ga", 0.4995, 0.3338, 0.544], ["Ga", 0.6681, 0.6672, 0.5445], ["Ga", 0.8341, 0.0005, 0.5447], ["Ga", 0.6669, 0.1667, 0.5446], ["Ga", 0.8336, 0.5011, 0.5444], ["Ga", 0.9995, 0.8339, 0.5449], ["Ga", 0.0005, 0.3329, 0.5444], ["N", 0.0, 0.5, 0.5306], ["N", 0.1667, 0.8333, 0.5306], ["N", 0.0, 0.0, 0.5306], ["N", 0.1667, 0.3333, 0.5306], ["N", 0.3333, 0.6667, 0.5306], ["N", 0.3333, 0.1667, 0.5306], ["N", 0.5, 0.5, 0.5306], ["N", 0.6667, 0.8333, 0.5306], ["N", 0.5, 0.0, 0.5306], ["N", 0.6667, 0.3333, 0.5306], ["N", 0.8333, 0.6667, 0.5306], ["N", 0.8333, 0.1667, 0.5306], ["Ga", 0.0, 0.5, 0.4888], ["Ga", 0.1667, 0.8333, 0.4888], ["Ga", 0.0, 0.0, 0.4888], ["Ga", 0.1667, 0.3333, 0.4888], ["Ga", 0.3333, 0.6667, 0.4888], ["Ga", 0.3333, 0.1667, 0.4888], ["Ga", 0.5, 0.5, 0.4888], ["Ga", 0.6667, 0.8333, 0.4888], ["Ga", 0.5, 0.0, 0.4888], ["Ga", 0.6667, 0.3333, 0.4888], ["Ga", 0.8333, 0.6667, 0.4888], ["Ga", 0.8333, 0.1667, 0.4888], ["N", 0.1667, 0.6667, 0.4751], ["N", 0.3333, 1.0, 0.4751], ["N", 0.1667, 0.1667, 0.4751], ["N", 0.3333, 0.5, 0.4751], ["N", 0.5, 0.8333, 0.4751], ["N", 0.5, 0.3333, 0.4751], ["N", 0.6667, 0.6667, 0.4751], ["N", 0.8333, 1.0, 0.4751], ["N", 0.6667, 0.1667, 0.4751], ["N", 0.8333, 0.5, 0.4751], ["N", 0.0, 0.8333, 0.4751], ["N", 1.0, 0.3333, 0.4751], ["Ga", 0.1667, 0.6667, 0.4332], ["Ga", 0.3333, 1.0, 0.4332], ["Ga", 0.1667, 0.1667, 0.4332], ["Ga", 0.3333, 0.5, 0.4332], ["Ga", 0.5, 0.8333, 0.4332], ["Ga", 0.5, 0.3333, 0.4332], ["Ga", 0.6667, 0.6667, 0.4332], ["Ga", 0.8333, 1.0, 0.4332], ["Ga", 0.6667, 0.1667, 0.4332], ["Ga", 0.8333, 0.5, 0.4332], ["Ga", 0.0, 0.8333, 0.4332], ["Ga", 1.0, 0.3333, 0.4332], ["N", 0.0, 0.5, 0.4196], ["N", 0.1667, 0.8333, 0.4196], ["N", 0.0, 0.0, 0.4196], ["N", 0.1667, 0.3333, 0.4196], ["N", 0.3333, 0.6667, 0.4196], ["N", 0.3333, 0.1667, 0.4196], ["N", 0.5, 0.5, 0.4196], ["N", 0.6667, 0.8333, 0.4196], ["N", 0.5, 0.0, 0.4196], ["N", 0.6667, 0.3333, 0.4196], ["N", 0.8333, 0.6667, 0.4196], ["N", 0.8333, 0.1667, 0.4196], ["Ga", 0.0, 0.5, 0.3777], ["Ga", 0.1667, 0.8333, 0.3777], ["Ga", 0.0, 0.0, 0.3777], ["Ga", 0.1667, 0.3333, 0.3777], ["Ga", 0.3333, 0.6667, 0.3777], ["Ga", 0.3333, 0.1667, 0.3777], ["Ga", 0.5, 0.5, 0.3777], ["Ga", 0.6667, 0.8333, 0.3777], ["Ga", 0.5, 0.0, 0.3777], ["Ga", 0.6667, 0.3333, 0.3777], ["Ga", 0.8333, 0.6667, 0.3777], ["Ga", 0.8333, 0.1667, 0.3777], ["N", 0.1667, 0.6667, 0.364], ["N", 0.3333, 1.0, 0.364], ["N", 0.1667, 0.1667, 0.364], ["N", 0.3333, 0.5, 0.364], ["N", 0.5, 0.8333, 0.364], ["N", 0.5, 0.3333, 0.364], ["N", 0.6667, 0.6667, 0.364], ["N", 0.8333, 1.0, 0.364], ["N", 0.6667, 0.1667, 0.364], ["N", 0.8333, 0.5, 0.364], ["N", 0.0, 0.8333, 0.364], ["N", 1.0, 0.3333, 0.364], ["H", 0.3333, 1.0, 0.3422], ["H", 0.1667, 0.1667, 0.3422], ["H", 0.3333, 0.5, 0.3422], ["H", 0.5, 0.8333, 0.3422], ["H", 0.6667, 0.6667, 0.3422], ["H", 0.6667, 0.1667, 0.3422], ["H", 0.8333, 0.5, 0.3422], ["H", 0.0, 0.8333, 0.3422], ["H", 1.0, 0.3333, 0.3422], ["Ga", 0.0026, 0.4979, 0.0005], ["Ga", 0.1682, 0.8311, 0.0008], ["Ga", 0.0049, 0.9994, 0.0017], ["Ga", 0.1721, 0.3339, 0.9984], ["Ga", 0.336, 0.6651, 0.0015], ["Ga", 0.3377, 0.1645, 0.9986], ["Ga", 0.5014, 0.4959, 0.0001], ["Ga", 0.6701, 0.8304, 0.001], ["Ga", 0.5028, 0.9965, 0.9989], ["Ga", 0.664, 0.3254, 0.0016], ["Ga", 0.8337, 0.6622, 1.0], ["Ga", 0.8376, 0.1609, 0.9991], ["N", 0.1684, 0.6649, 0.0145], ["N", 0.3377, 0.9984, 0.0132], ["N", 0.1731, 0.1685, 0.0133], ["N", 0.3341, 0.4986, 0.014], ["N", 0.5036, 0.8326, 0.0138], ["N", 0.5002, 0.3281, 0.0145], ["N", 0.6671, 0.6634, 0.0139], ["N", 0.8362, 0.9967, 0.0143], ["N", 0.6701, 0.1603, 0.0132], ["N", 0.8329, 0.4939, 0.0141], ["N", 0.0006, 0.8297, 0.0142], ["N", 0.0027, 0.3293, 0.0131], ["Ga", 0.1667, 0.6664, 0.0558], ["Ga", 0.3344, 0.0004, 0.055], ["Ga", 0.1684, 0.1679, 0.0551], ["Ga", 0.3331, 0.4994, 0.0554], ["Ga", 0.5006, 0.8338, 0.0555], ["Ga", 0.4996, 0.3324, 0.0556], ["Ga", 0.6666, 0.6659, 0.0554], ["Ga", 0.8337, 0.9999, 0.0557], ["Ga", 0.6673, 0.1654, 0.0552], ["Ga", 0.8334, 0.4993, 0.0555], ["Ga", 0.9998, 0.8325, 0.0556], ["Ga", 0.0006, 0.3326, 0.0549], ["N", 0.0, 0.5, 0.0692], ["N", 0.1667, 0.8333, 0.0692], ["N", 0.0, 0.0, 0.0692], ["N", 0.1667, 0.3333, 0.0692], ["N", 0.3333, 0.6667, 0.0692], ["N", 0.3333, 0.1667, 0.0692], ["N", 0.5, 0.5, 0.0692], ["N", 0.6667, 0.8333, 0.0692], ["N", 0.5, 0.0, 0.0692], ["N", 0.6667, 0.3333, 0.0692], ["N", 0.8333, 0.6667, 0.0692], ["N", 0.8333, 0.1667, 0.0692], ["Ga", 0.0, 0.5, 0.111], ["Ga", 0.1667, 0.8333, 0.111], ["Ga", 0.0, 0.0, 0.111], ["Ga", 0.1667, 0.3333, 0.111], ["Ga", 0.3333, 0.6667, 0.111], ["Ga", 0.3333, 0.1667, 0.111], ["Ga", 0.5, 0.5, 0.111], ["Ga", 0.6667, 0.8333, 0.111], ["Ga", 0.5, 0.0, 0.111], ["Ga", 0.6667, 0.3333, 0.111], ["Ga", 0.8333, 0.6667, 0.111], ["Ga", 0.8333, 0.1667, 0.111], ["N", 0.1667, 0.6667, 0.1247], ["N", 0.3333, 1.0, 0.1247], ["N", 0.1667, 0.1667, 0.1247], ["N", 0.3333, 0.5, 0.1247], ["N", 0.5, 0.8333, 0.1247], ["N", 0.5, 0.3333, 0.1247], ["N", 0.6667, 0.6667, 0.1247], ["N", 0.8333, 1.0, 0.1247], ["N", 0.6667, 0.1667, 0.1247], ["N", 0.8333, 0.5, 0.1247], ["N", 0.0, 0.8333, 0.1247], ["N", 1.0, 0.3333, 0.1247], ["Ga", 0.1667, 0.6667, 0.1666], ["Ga", 0.3333, 1.0, 0.1666], ["Ga", 0.1667, 0.1667, 0.1666], ["Ga", 0.3333, 0.5, 0.1666], ["Ga", 0.5, 0.8333, 0.1666], ["Ga", 0.5, 0.3333, 0.1666], ["Ga", 0.6667, 0.6667, 0.1666], ["Ga", 0.8333, 1.0, 0.1666], ["Ga", 0.6667, 0.1667, 0.1666], ["Ga", 0.8333, 0.5, 0.1666], ["Ga", 0.0, 0.8333, 0.1666], ["Ga", 1.0, 0.3333, 0.1666], ["N", 0.0, 0.5, 0.1802], ["N", 0.1667, 0.8333, 0.1802], ["N", 0.0, 0.0, 0.1802], ["N", 0.1667, 0.3333, 0.1802], ["N", 0.3333, 0.6667, 0.1802], ["N", 0.3333, 0.1667, 0.1802], ["N", 0.5, 0.5, 0.1802], ["N", 0.6667, 0.8333, 0.1802], ["N", 0.5, 0.0, 0.1802], ["N", 0.6667, 0.3333, 0.1802], ["N", 0.8333, 0.6667, 0.1802], ["N", 0.8333, 0.1667, 0.1802], ["Ga", 0.0, 0.5, 0.2221], ["Ga", 0.1667, 0.8333, 0.2221], ["Ga", 0.0, 0.0, 0.2221], ["Ga", 0.1667, 0.3333, 0.2221], ["Ga", 0.3333, 0.6667, 0.2221], ["Ga", 0.3333, 0.1667, 0.2221], ["Ga", 0.5, 0.5, 0.2221], ["Ga", 0.6667, 0.8333, 0.2221], ["Ga", 0.5, 0.0, 0.2221], ["Ga", 0.6667, 0.3333, 0.2221], ["Ga", 0.8333, 0.6667, 0.2221], ["Ga", 0.8333, 0.1667, 0.2221], ["N", 0.1667, 0.6667, 0.2358], ["N", 0.3333, 1.0, 0.2358], ["N", 0.1667, 0.1667, 0.2358], ["N", 0.3333, 0.5, 0.2358], ["N", 0.5, 0.8333, 0.2358], ["N", 0.5, 0.3333, 0.2358], ["N", 0.6667, 0.6667, 0.2358], ["N", 0.8333, 1.0, 0.2358], ["N", 0.6667, 0.1667, 0.2358], ["N", 0.8333, 0.5, 0.2358], ["N", 0.0, 0.8333, 0.2358], ["N", 1.0, 0.3333, 0.2358], ["H", 0.3333, 1.0, 0.2576], ["H", 0.1667, 0.1667, 0.2576], ["H", 0.3333, 0.5, 0.2576], ["H", 0.5, 0.8333, 0.2576], ["H", 0.6667, 0.6667, 0.2576], ["H", 0.6667, 0.1667, 0.2576], ["H", 0.8333, 0.5, 0.2576], ["H", 0.0, 0.8333, 0.2576], ["H", 1.0, 0.3333, 0.2576], ["O", 0.5032, 0.3147, 0.9138], ["O", 0.6401, 0.3304, 0.6369], ["Sn", 0.0254, 0.9424, 0.8317], ["O", 0.6324, 0.5007, 0.7912], ["N", 0.8463, 0.6674, 0.6425], ["Sn", 0.2409, 0.7207, 0.7207], ["Sn", 0.625, 0.1414, 0.7723], ["O", 0.797, 0.5296, 0.9037], ["O", 0.3051, 0.9847, 0.6905], ["O", 0.7063, 0.1353, 0.8106], ["Sn", 0.5154, 0.8348, 0.9372], ["N", 0.5702, 0.6785, 0.7462], ["O", 0.1946, 0.1574, 0.9148], ["O", 0.2514, 0.6938, 0.8521], ["Sn", 0.3374, 0.3514, 0.6603], ["Sn", 0.2973, 0.57, 0.8811], ["Hf", 0.5766, 0.4688, 0.8833], ["Hf", 0.2849, 0.9547, 0.7745], ["O", 0.5173, 0.9995, 0.958], ["O", 0.5794, 0.1889, 0.6962], ["N", 0.1707, 0.35, 0.6421], ["O", 0.4678, 0.4594, 0.963], ["N", 0.4193, 0.5015, 0.6932], ["O", 0.6771, 0.8484, 0.9612], ["O", 0.6812, 0.9904, 0.7628], ["O", 0.3536, 0.8434, 0.7939], ["Hf", 0.1709, 0.1783, 0.7836], ["N", 0.7956, 0.2834, 0.7498], ["Sn", 0.862, 0.9882, 0.9357], ["O", 0.9592, 0.1268, 0.7709], ["O", 0.8476, 0.753, 0.7565], ["N", 0.8101, 0.5783, 0.7074], ["Sn", 0.6683, 0.1966, 0.6585], ["O", 0.1429, 0.9756, 0.7976], ["Sn", 0.8414, 0.8333, 0.6609], ["O", 0.7729, 0.0221, 0.7078], ["O", 0.3324, 0.0062, 0.9107], ["O", 0.3358, 0.1492, 0.9587], ["O", 0.6652, 0.8178, 0.6392], ["O", 0.8714, 0.2834, 0.8595], ["O", 0.6788, 0.7494, 0.69], ["Hf", 0.3957, 0.1505, 0.7183], ["O", 0.7309, 0.9992, 0.8492], ["Sn", 0.6856, 0.8283, 0.8711], ["Hf", 0.4972, 0.6816, 0.6643], ["Hf", 0.5164, 0.1507, 0.9292], ["N", 0.8477, 0.3643, 0.6809], ["O", 0.5204, 0.4811, 0.8457], ["N", 0.0063, 0.5003, 0.96], ["O", 0.6071, 0.3024, 0.852], ["Sn", 0.0191, 0.2216, 0.8626], ["O", 0.2603, 0.1086, 0.7517], ["O", 0.5996, 0.8054, 0.8061], ["Sn", 0.61, 0.8613, 0.7261], ["Sn", 0.3251, 0.8466, 0.6636], ["O", 0.0105, 0.491, 0.6373], ["O", 0.6981, 0.6736, 0.8905], ["O", 0.5071, 0.0088, 0.6416], ["Hf", 0.648, 0.1436, 0.8552], ["O", 0.9615, 0.168, 0.905], ["O", 0.9971, 0.8886, 0.6936], ["O", 0.4845, 0.1688, 0.7941], ["O", 0.101, 0.7646, 0.909], ["Hf", 0.7957, 0.011, 0.8042], ["Sn", 0.5113, 0.3417, 0.817], ["Hf", 0.922, 0.7371, 0.8865], ["Sn", 0.2833, 0.8622, 0.8783], ["O", 0.8283, 0.1755, 0.6404], ["N", 0.0004, 0.0043, 0.6422], ["N", 0.0575, 0.2944, 0.7064], ["O", 0.6538, 0.3047, 0.9618], ["O", 0.1969, 0.8859, 0.6384], ["N", 0.1085, 0.4994, 0.9056], ["O", 0.1705, 0.8319, 0.9615], ["Sn", 0.9291, 0.4578, 0.882], ["O", 0.3223, 0.1829, 0.639], ["O", 0.2603, 0.3442, 0.7596], ["O", 0.1908, 0.3989, 0.8575], ["O", 0.8174, 0.6387, 0.9615], ["O", 0.8343, 0.3347, 0.9184], ["O", 0.3083, 0.2587, 0.8134], ["Sn", 0.7421, 0.3669, 0.7172], ["O", 0.8454, 0.8536, 0.8069], ["O", 0.9509, 0.8865, 0.9168], ["O", 0.2332, 0.5688, 0.7421], ["N", 0.1324, 0.6867, 0.684], ["Hf", 0.1747, 0.6739, 0.9378], ["N", 0.3558, 0.756, 0.9079], ["Sn", 0.9726, 0.7605, 0.7267], ["O", 0.551, 0.3606, 0.7278], ["Hf", 0.1674, 0.0224, 0.6653], ["O", 0.2711, 0.2007, 0.6923], ["O", 0.4549, 0.0364, 0.7453], ["O", 0.1736, 0.3415, 0.9578], ["Hf", 0.2499, 0.4215, 0.7243], ["O", 0.4857, 0.5208, 0.6379], ["Hf", 0.0056, 0.3275, 0.935], ["Sn", 0.0039, 0.3256, 0.6647], ["O", 0.1243, 0.8924, 0.8619], ["O", 0.6876, 0.9135, 0.9097], ["O", 0.3585, 0.7069, 0.6394], ["Hf", 0.1546, 0.9815, 0.9327], ["O", 0.6055, 0.1185, 0.8968], ["N", 0.01, 0.1194, 0.8259], ["O", 0.878, 0.8616, 0.8619], ["O", 0.4877, 0.7086, 0.8589], ["Hf", 0.6884, 0.6931, 0.7829], ["Sn", 0.8959, 0.1778, 0.7342], ["Sn", 0.9318, 0.5748, 0.6661], ["O", 0.4045, 0.4813, 0.9017], ["Hf", 0.3404, 0.3323, 0.934], ["O", 0.3436, 0.6915, 0.9621], ["Sn", 0.6113, 0.5668, 0.7164], ["Sn", 0.4313, 0.7963, 0.8263], ["N", 0.4349, 0.7948, 0.6975], ["Sn", 0.8142, 0.4757, 0.9444], ["O", 0.8632, 0.1509, 0.9592], ["O", 0.9381, 0.606, 0.858], ["O", 0.4526, 0.9645, 0.8503], ["O", 0.0173, 0.0075, 0.9628], ["N", 0.1507, 0.7996, 0.7467]]}, "structure_after_r2scan": {"lattice_angstrom": [[9.567, 5.524, 0.0], [-9.567, 5.524, 0.0], [0.0, 0.0, 46.778]], "sites_fractional": [["Ga", 0.9993, 0.4991, 0.5984], ["Ga", 0.1658, 0.8407, 0.599], ["Ga", 0.9988, 0.0033, 0.6017], ["Ga", 0.1641, 0.3356, 0.6016], ["Ga", 0.3319, 0.67, 0.5992], ["Ga", 0.3324, 0.1712, 0.5991], ["Ga", 0.5003, 0.5054, 0.5983], ["Ga", 0.6664, 0.8342, 0.5991], ["Ga", 0.4998, 0.0024, 0.6004], ["Ga", 0.6636, 0.3368, 0.5986], ["Ga", 0.8357, 0.6658, 0.6018], ["Ga", 0.8326, 0.1675, 0.5996], ["N", 0.1664, 0.6719, 0.5866], ["N", 0.3363, 0.0056, 0.5861], ["N", 0.1643, 0.1692, 0.5863], ["N", 0.3305, 0.5032, 0.5861], ["N", 0.5002, 0.8365, 0.5862], ["N", 0.497, 0.3376, 0.5854], ["N", 0.6699, 0.6688, 0.5861], ["N", 0.8319, 0.0014, 0.5864], ["N", 0.6656, 0.1675, 0.5864], ["N", 0.8331, 0.5011, 0.5858], ["N", 0.9985, 0.836, 0.5862], ["N", 0.999, 0.3322, 0.5858], ["Ga", 0.1668, 0.6677, 0.5444], ["Ga", 0.3341, 0.0011, 0.5443], ["Ga", 0.1657, 0.1669, 0.5448], ["Ga", 0.3322, 0.4998, 0.5444], ["Ga", 0.5004, 0.8341, 0.5444], ["Ga", 0.4993, 0.3337, 0.544], ["Ga", 0.6679, 0.6669, 0.5445], ["Ga", 0.8338, 0.0003, 0.5446], ["Ga", 0.6666, 0.1665, 0.5445], ["Ga", 0.8333, 0.5009, 0.5444], ["Ga", 0.9992, 0.8337, 0.5448], ["Ga", 0.0003, 0.3327, 0.5443], ["N", 0.0, 0.5, 0.5306], ["N", 0.1667, 0.8333, 0.5306], ["N", 0.0, 0.0, 0.5306], ["N", 0.1667, 0.3333, 0.5306], ["N", 0.3333, 0.6667, 0.5306], ["N", 0.3333, 0.1667, 0.5306], ["N", 0.5, 0.5, 0.5306], ["N", 0.6667, 0.8333, 0.5306], ["N", 0.5, 0.0, 0.5306], ["N", 0.6667, 0.3333, 0.5306], ["N", 0.8333, 0.6667, 0.5306], ["N", 0.8333, 0.1667, 0.5306], ["Ga", 0.0, 0.5, 0.4888], ["Ga", 0.1667, 0.8333, 0.4888], ["Ga", 0.0, 0.0, 0.4888], ["Ga", 0.1667, 0.3333, 0.4888], ["Ga", 0.3333, 0.6667, 0.4888], ["Ga", 0.3333, 0.1667, 0.4888], ["Ga", 0.5, 0.5, 0.4888], ["Ga", 0.6667, 0.8333, 0.4888], ["Ga", 0.5, 0.0, 0.4888], ["Ga", 0.6667, 0.3333, 0.4888], ["Ga", 0.8333, 0.6667, 0.4888], ["Ga", 0.8333, 0.1667, 0.4888], ["N", 0.1667, 0.6667, 0.4751], ["N", 0.3333, 1.0, 0.4751], ["N", 0.1667, 0.1667, 0.4751], ["N", 0.3333, 0.5, 0.4751], ["N", 0.5, 0.8333, 0.4751], ["N", 0.5, 0.3333, 0.4751], ["N", 0.6667, 0.6667, 0.4751], ["N", 0.8333, 1.0, 0.4751], ["N", 0.6667, 0.1667, 0.4751], ["N", 0.8333, 0.5, 0.4751], ["N", 0.0, 0.8333, 0.4751], ["N", 1.0, 0.3333, 0.4751], ["Ga", 0.1667, 0.6667, 0.4332], ["Ga", 0.3333, 1.0, 0.4332], ["Ga", 0.1667, 0.1667, 0.4332], ["Ga", 0.3333, 0.5, 0.4332], ["Ga", 0.5, 0.8333, 0.4332], ["Ga", 0.5, 0.3333, 0.4332], ["Ga", 0.6667, 0.6667, 0.4332], ["Ga", 0.8333, 1.0, 0.4332], ["Ga", 0.6667, 0.1667, 0.4332], ["Ga", 0.8333, 0.5, 0.4332], ["Ga", 0.0, 0.8333, 0.4332], ["Ga", 1.0, 0.3333, 0.4332], ["N", 0.0, 0.5, 0.4196], ["N", 0.1667, 0.8333, 0.4196], ["N", 0.0, 0.0, 0.4196], ["N", 0.1667, 0.3333, 0.4196], ["N", 0.3333, 0.6667, 0.4196], ["N", 0.3333, 0.1667, 0.4196], ["N", 0.5, 0.5, 0.4196], ["N", 0.6667, 0.8333, 0.4196], ["N", 0.5, 0.0, 0.4196], ["N", 0.6667, 0.3333, 0.4196], ["N", 0.8333, 0.6667, 0.4196], ["N", 0.8333, 0.1667, 0.4196], ["Ga", 0.0, 0.5, 0.3777], ["Ga", 0.1667, 0.8333, 0.3777], ["Ga", 0.0, 0.0, 0.3777], ["Ga", 0.1667, 0.3333, 0.3777], ["Ga", 0.3333, 0.6667, 0.3777], ["Ga", 0.3333, 0.1667, 0.3777], ["Ga", 0.5, 0.5, 0.3777], ["Ga", 0.6667, 0.8333, 0.3777], ["Ga", 0.5, 0.0, 0.3777], ["Ga", 0.6667, 0.3333, 0.3777], ["Ga", 0.8333, 0.6667, 0.3777], ["Ga", 0.8333, 0.1667, 0.3777], ["N", 0.1667, 0.6667, 0.364], ["N", 0.3333, 1.0, 0.364], ["N", 0.1667, 0.1667, 0.364], ["N", 0.3333, 0.5, 0.364], ["N", 0.5, 0.8333, 0.364], ["N", 0.5, 0.3333, 0.364], ["N", 0.6667, 0.6667, 0.364], ["N", 0.8333, 1.0, 0.364], ["N", 0.6667, 0.1667, 0.364], ["N", 0.8333, 0.5, 0.364], ["N", 0.0, 0.8333, 0.364], ["N", 1.0, 0.3333, 0.364], ["H", 0.3333, 1.0, 0.3422], ["H", 0.1667, 0.1667, 0.3422], ["H", 0.3333, 0.5, 0.3422], ["H", 0.5, 0.8333, 0.3422], ["H", 0.6667, 0.6667, 0.3422], ["H", 0.6667, 0.1667, 0.3422], ["H", 0.8333, 0.5, 0.3422], ["H", 0.0, 0.8333, 0.3422], ["H", 1.0, 0.3333, 0.3422], ["Ga", 0.0005, 0.4989, 0.0006], ["Ga", 0.1671, 0.8328, 0.0007], ["Ga", 0.0024, 0.9992, 0.0012], ["Ga", 0.1698, 0.3348, 0.9991], ["Ga", 0.3347, 0.6661, 0.0014], ["Ga", 0.335, 0.1645, 0.9989], ["Ga", 0.5, 0.4963, 0.0001], ["Ga", 0.6684, 0.8311, 0.0007], ["Ga", 0.5014, 0.9974, 0.9989], ["Ga", 0.6619, 0.3257, 0.0016], ["Ga", 0.8325, 0.6633, 0.9996], ["Ga", 0.8356, 0.1615, 0.9993], ["N", 0.1673, 0.6661, 0.0143], ["N", 0.3367, 0.9993, 0.0132], ["N", 0.1703, 0.1683, 0.0131], ["N", 0.3331, 0.4996, 0.014], ["N", 0.5025, 0.8335, 0.0136], ["N", 0.4984, 0.3283, 0.0144], ["N", 0.6662, 0.6644, 0.0136], ["N", 0.8347, 0.9973, 0.0141], ["N", 0.6688, 0.1611, 0.0131], ["N", 0.8309, 0.4946, 0.0139], ["N", 0.9995, 0.8306, 0.0139], ["N", 0.0008, 0.3301, 0.0131], ["Ga", 0.1667, 0.6667, 0.0557], ["Ga", 0.3342, 0.0005, 0.0551], ["Ga", 0.1679, 0.1676, 0.0551], ["Ga", 0.333, 0.4996, 0.0555], ["Ga", 0.5005, 0.8339, 0.0555], ["Ga", 0.4993, 0.3325, 0.0556], ["Ga", 0.6666, 0.6662, 0.0553], ["Ga", 0.8335, 0.9999, 0.0556], ["Ga", 0.6671, 0.1656, 0.0552], ["Ga", 0.833, 0.4995, 0.0555], ["Ga", 0.9996, 0.8326, 0.0555], ["Ga", 0.0003, 0.3328, 0.0551], ["N", 0.0, 0.5, 0.0692], ["N", 0.1667, 0.8333, 0.0692], ["N", 0.0, 0.0, 0.0692], ["N", 0.1667, 0.3333, 0.0692], ["N", 0.3333, 0.6667, 0.0692], ["N", 0.3333, 0.1667, 0.0692], ["N", 0.5, 0.5, 0.0692], ["N", 0.6667, 0.8333, 0.0692], ["N", 0.5, 0.0, 0.0692], ["N", 0.6667, 0.3333, 0.0692], ["N", 0.8333, 0.6667, 0.0692], ["N", 0.8333, 0.1667, 0.0692], ["Ga", 0.0, 0.5, 0.111], ["Ga", 0.1667, 0.8333, 0.111], ["Ga", 0.0, 0.0, 0.111], ["Ga", 0.1667, 0.3333, 0.111], ["Ga", 0.3333, 0.6667, 0.111], ["Ga", 0.3333, 0.1667, 0.111], ["Ga", 0.5, 0.5, 0.111], ["Ga", 0.6667, 0.8333, 0.111], ["Ga", 0.5, 0.0, 0.111], ["Ga", 0.6667, 0.3333, 0.111], ["Ga", 0.8333, 0.6667, 0.111], ["Ga", 0.8333, 0.1667, 0.111], ["N", 0.1667, 0.6667, 0.1247], ["N", 0.3333, 1.0, 0.1247], ["N", 0.1667, 0.1667, 0.1247], ["N", 0.3333, 0.5, 0.1247], ["N", 0.5, 0.8333, 0.1247], ["N", 0.5, 0.3333, 0.1247], ["N", 0.6667, 0.6667, 0.1247], ["N", 0.8333, 1.0, 0.1247], ["N", 0.6667, 0.1667, 0.1247], ["N", 0.8333, 0.5, 0.1247], ["N", 0.0, 0.8333, 0.1247], ["N", 1.0, 0.3333, 0.1247], ["Ga", 0.1667, 0.6667, 0.1666], ["Ga", 0.3333, 1.0, 0.1666], ["Ga", 0.1667, 0.1667, 0.1666], ["Ga", 0.3333, 0.5, 0.1666], ["Ga", 0.5, 0.8333, 0.1666], ["Ga", 0.5, 0.3333, 0.1666], ["Ga", 0.6667, 0.6667, 0.1666], ["Ga", 0.8333, 1.0, 0.1666], ["Ga", 0.6667, 0.1667, 0.1666], ["Ga", 0.8333, 0.5, 0.1666], ["Ga", 0.0, 0.8333, 0.1666], ["Ga", 1.0, 0.3333, 0.1666], ["N", 0.0, 0.5, 0.1802], ["N", 0.1667, 0.8333, 0.1802], ["N", 0.0, 0.0, 0.1802], ["N", 0.1667, 0.3333, 0.1802], ["N", 0.3333, 0.6667, 0.1802], ["N", 0.3333, 0.1667, 0.1802], ["N", 0.5, 0.5, 0.1802], ["N", 0.6667, 0.8333, 0.1802], ["N", 0.5, 0.0, 0.1802], ["N", 0.6667, 0.3333, 0.1802], ["N", 0.8333, 0.6667, 0.1802], ["N", 0.8333, 0.1667, 0.1802], ["Ga", 0.0, 0.5, 0.2221], ["Ga", 0.1667, 0.8333, 0.2221], ["Ga", 0.0, 0.0, 0.2221], ["Ga", 0.1667, 0.3333, 0.2221], ["Ga", 0.3333, 0.6667, 0.2221], ["Ga", 0.3333, 0.1667, 0.2221], ["Ga", 0.5, 0.5, 0.2221], ["Ga", 0.6667, 0.8333, 0.2221], ["Ga", 0.5, 0.0, 0.2221], ["Ga", 0.6667, 0.3333, 0.2221], ["Ga", 0.8333, 0.6667, 0.2221], ["Ga", 0.8333, 0.1667, 0.2221], ["N", 0.1667, 0.6667, 0.2358], ["N", 0.3333, 1.0, 0.2358], ["N", 0.1667, 0.1667, 0.2358], ["N", 0.3333, 0.5, 0.2358], ["N", 0.5, 0.8333, 0.2358], ["N", 0.5, 0.3333, 0.2358], ["N", 0.6667, 0.6667, 0.2358], ["N", 0.8333, 1.0, 0.2358], ["N", 0.6667, 0.1667, 0.2358], ["N", 0.8333, 0.5, 0.2358], ["N", 0.0, 0.8333, 0.2358], ["N", 1.0, 0.3333, 0.2358], ["H", 0.3333, 1.0, 0.2576], ["H", 0.1667, 0.1667, 0.2576], ["H", 0.3333, 0.5, 0.2576], ["H", 0.5, 0.8333, 0.2576], ["H", 0.6667, 0.6667, 0.2576], ["H", 0.6667, 0.1667, 0.2576], ["H", 0.8333, 0.5, 0.2576], ["H", 0.0, 0.8333, 0.2576], ["H", 1.0, 0.3333, 0.2576], ["O", 0.4936, 0.3121, 0.914], ["O", 0.6359, 0.3246, 0.6368], ["Sn", 0.0144, 0.9304, 0.831], ["O", 0.6219, 0.5002, 0.7911], ["N", 0.8413, 0.6626, 0.6423], ["Sn", 0.2339, 0.7175, 0.7208], ["Sn", 0.6164, 0.1316, 0.7721], ["O", 0.7801, 0.5249, 0.9039], ["O", 0.2993, 0.979, 0.6906], ["O", 0.6951, 0.1206, 0.8101], ["Sn", 0.5096, 0.8361, 0.9368], ["N", 0.552, 0.6702, 0.7459], ["O", 0.1897, 0.1592, 0.9142], ["O", 0.245, 0.6918, 0.8516], ["Sn", 0.3312, 0.3462, 0.6607], ["Sn", 0.2896, 0.5704, 0.8814], ["Hf", 0.5676, 0.4799, 0.8879], ["Hf", 0.2795, 0.9505, 0.7743], ["O", 0.5113, 0.9996, 0.9578], ["O", 0.5728, 0.1857, 0.6957], ["N", 0.1653, 0.3454, 0.6422], ["O", 0.4679, 0.4607, 0.963], ["N", 0.4144, 0.4967, 0.6932], ["O", 0.6726, 0.8498, 0.9607], ["O", 0.6793, 0.9847, 0.7621], ["O", 0.3546, 0.8432, 0.7935], ["Hf", 0.1699, 0.1769, 0.7841], ["N", 0.7863, 0.2755, 0.7496], ["Sn", 0.8539, 0.9891, 0.9351], ["O", 0.9575, 0.1277, 0.7712], ["O", 0.8247, 0.746, 0.7525], ["N", 0.8041, 0.571, 0.7071], ["Sn", 0.6636, 0.1909, 0.6585], ["O", 0.1441, 0.9744, 0.7989], ["Sn", 0.8366, 0.8286, 0.6607], ["O", 0.7649, 0.0212, 0.707], ["O", 0.3253, 0.0061, 0.91], ["O", 0.3262, 0.1487, 0.9587], ["O", 0.6604, 0.8133, 0.639], ["O", 0.873, 0.2801, 0.8589], ["O", 0.6736, 0.745, 0.6902], ["Hf", 0.3896, 0.146, 0.7183], ["O", 0.7353, 0.9959, 0.8494], ["Sn", 0.6796, 0.8249, 0.8712], ["Hf", 0.4928, 0.6765, 0.6637], ["Hf", 0.5102, 0.1496, 0.9288], ["N", 0.8415, 0.3583, 0.6809], ["O", 0.533, 0.4733, 0.8486], ["N", 0.0016, 0.5001, 0.9599], ["O", 0.6108, 0.284, 0.8459], ["Sn", 0.0217, 0.22, 0.8631], ["O", 0.2546, 0.1043, 0.752], ["O", 0.5962, 0.8022, 0.8066], ["Sn", 0.6042, 0.8563, 0.7254], ["Sn", 0.32, 0.841, 0.6637], ["O", 0.0025, 0.4851, 0.6372], ["O", 0.6916, 0.684, 0.8954], ["O", 0.5025, 0.0044, 0.6416], ["Hf", 0.6491, 0.1361, 0.8552], ["O", 0.9563, 0.1691, 0.9053], ["O", 0.9909, 0.8828, 0.6934], ["O", 0.4769, 0.167, 0.7917], ["O", 0.0914, 0.7628, 0.9096], ["Hf", 0.7961, 0.0096, 0.8037], ["Sn", 0.5115, 0.3383, 0.817], ["Hf", 0.9101, 0.7298, 0.8874], ["Sn", 0.2762, 0.8604, 0.878], ["O", 0.8239, 0.1711, 0.6402], ["N", 0.996, 0.9992, 0.642], ["N", 0.052, 0.2896, 0.7065], ["O", 0.6484, 0.3044, 0.9616], ["O", 0.1932, 0.8816, 0.6383], ["N", 0.1042, 0.4988, 0.9055], ["O", 0.1683, 0.8351, 0.9613], ["Sn", 0.9245, 0.4518, 0.8818], ["O", 0.316, 0.1786, 0.6389], ["O", 0.2525, 0.3398, 0.7593], ["O", 0.1913, 0.398, 0.8575], ["O", 0.8197, 0.6419, 0.961], ["O", 0.8308, 0.3362, 0.918], ["O", 0.3103, 0.2651, 0.8131], ["Sn", 0.7353, 0.3605, 0.7171], ["O", 0.8471, 0.855, 0.8026], ["O", 0.9473, 0.898, 0.9135], ["O", 0.2156, 0.5599, 0.7418], ["N", 0.1273, 0.6806, 0.6836], ["Hf", 0.1688, 0.6753, 0.9385], ["N", 0.3485, 0.7565, 0.9076], ["Sn", 0.9641, 0.754, 0.7265], ["O", 0.5455, 0.3563, 0.7277], ["Hf", 0.1628, 0.0172, 0.6652], ["O", 0.2653, 0.1945, 0.6925], ["O", 0.4474, 0.0267, 0.7445], ["O", 0.1683, 0.3413, 0.9583], ["Hf", 0.2448, 0.4197, 0.7244], ["O", 0.4809, 0.516, 0.638], ["Hf", 0.0013, 0.3272, 0.9353], ["Sn", 0.9982, 0.3207, 0.6646], ["O", 0.1149, 0.889, 0.8624], ["O", 0.6808, 0.9198, 0.909], ["O", 0.3544, 0.7026, 0.6393], ["Hf", 0.1469, 0.9815, 0.9317], ["O", 0.6004, 0.1209, 0.8968], ["N", 0.0076, 0.1125, 0.8269], ["O", 0.8514, 0.8194, 0.8568], ["O", 0.482, 0.7016, 0.8588], ["Hf", 0.6756, 0.6908, 0.7823], ["Sn", 0.8899, 0.1735, 0.7342], ["Sn", 0.9257, 0.5694, 0.6661], ["O", 0.3939, 0.4839, 0.9038], ["Hf", 0.332, 0.3292, 0.9355], ["O", 0.3394, 0.6914, 0.9618], ["Sn", 0.6061, 0.5633, 0.7171], ["Sn", 0.4258, 0.7922, 0.8263], ["N", 0.4277, 0.7891, 0.6974], ["Sn", 0.8089, 0.4746, 0.9443], ["O", 0.8581, 0.1521, 0.9592], ["O", 0.9341, 0.6021, 0.8592], ["O", 0.45, 0.9582, 0.8508], ["O", 0.0068, 0.0009, 0.962], ["N", 0.1418, 0.7954, 0.7468]]}, "definitions": "The barrier for holes is the channel's valence edge less the insulator's, and that for electrons is the insulator's conduction edge less the channel's. By our own rule, the glass's valence edge passes over one filled level for every 20 anions, which in oxides usually puts it 0.2 to 0.7 eV under the highest, and with nitrogen can put it further. Its conduction edge passes over up to as many empty levels that are spread over fewer than ten atoms.", "notes_on_the_results": {"known_limit": "Against 12 measured cases on GaN and SiC, ten of this method's conduction edges were within about 0.8 eV, as often high as low. MgO's was about 3 eV too low, and that of an oxide of Al and Ti 1.5 eV too high. So a change in the barrier for electrons between insulators was no better than predicting none. "}, "run_times": ["r²SCAN and HSE06 on the channel's crystal (4 atoms): 11 s on 16 vCPUs (Intel Xeon).", "melt, quench and vibrations of the glass with PET-MAD, 6 runs (107 atoms): 2,401 to 2,571 s each on 4 vCPUs (AMD EPYC).", "r²SCAN relaxation of the glass in the DFT code, 6 runs (107 atoms): 187 to 703 s each on 16 vCPUs (Intel Xeon).", "levels of the glass in the DFT code, once with HSE06 and twice with dielectric-dependent PBE0, 6 runs (107 atoms): 375 to 945 s each on 16 vCPUs (AMD EPYC, Intel Xeon).", "melt and quench of the insulator on the channel with PET-MAD, 10 runs (289 atoms): 753 to 5,205 s each on 16 vCPUs (AMD EPYC, Intel Xeon).", "r²SCAN relaxation of the stack in the DFT code, 10 runs (379 atoms): 431 to 2,331 s each on 16 vCPUs (AMD EPYC, Intel Xeon)."]}